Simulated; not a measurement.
{"formula": "BaPdGaSn", "space_group": "R3m", "property": "optical response and colour of a metal", "method": {"name": "r²SCAN", "program": "dft", "known_error": "In our tests on 21 metals, its reflectance near 633 nm missed the measured one by 4 percentage points in the median, but by 19 to 28 in copper, TiN and AuAl₂, and in an earlier test by 38 in VN."}, "notes": ["The spectrum is that of independent particles, without local fields or spin–orbit coupling. The free electrons' damping isn't calculated, but taken as 0.1 eV. The transitions between bands are smeared by 0.1 eV, and their lifetimes, which would smooth peaks and dips, are left out.", "A reflectance is a flat surface's at normal incidence, and the colour is that of its mirror reflection in daylight. They and ε are means over polarisations. The film is free-standing and has that mean ε, and the sunlight is AM1.5G. The sphere is far smaller than the wavelength, and a value for a range is a mean over photon energy. The dip is the lowest clear local minimum from 390 to 750 nm, and its place is only rough.", "The lowest plasmon is taken as the first energy at which ε₁ rises through zero with an ε₂ under 2, or under 5 if that zero is sharp. The strongest peak of energy loss can lie far higher. Over 8 eV ε₁ often grazes zero, so the plasmon can be many eV wide, and another zero could have counted. Its energy hasn't been tested against measurement."], "values": {"unscreened_plasma_energy_of_free_electrons_eV": 4.17, "least_unscreened_plasma_energy_over_polarisations_eV": 2.93, "polarisation_of_plasmon_and_onset": "across c", "lowest_plasmon_eV": 10.99, "interband_onset_eV": null, "reflectance_percent": {"450 nm": 37, "550 nm": 41, "633 nm": 53, "650 nm": 52}, "permittivity_at_633_nm": {"ε1": -1.9, "ε2": 13}, "dip_in_reflectance": {"wavelength_nm": 510, "reflectance_percent": 35}, "interband_ε2": {"0.5 eV": 17, "0.75 eV": 13, "1 eV": 19, "1.25 eV": 27, "1.5 eV": 17, "2 eV": 12, "3 eV": 9.8, "5 eV": 5.3}, "plasmonic_quality_−ε1/ε2_at_633_nm": 0.15, "colour_CIELAB": {"L*": 72, "a*": 10, "b*": 9, "C*": 13}, "sunlight_absorbed_by_an_opaque_piece_percent": 48, "daylight_through_a_10_nm_film_percent": 44, "width_of_hyperbolic_range_eV": 0.0, "absorption_of_a_small_sphere_in_water_um2_per_um3": {"400 to 700 nm": 22, "700 to 1350 nm": 6.8}, "mean_interband_ε2_from_800_to_2500_nm": 19}, "structure": {"cell": {"a": 4.458, "c": 18.761}, "sites": [["Ba", "3a", 0, 0, 0], ["Pd", "3a", 0, 0, 0.188], ["Ga", "3a", 0, 0, 0.5448], ["Sn", "3a", 0, 0, 0.799]], "relaxed_in": "r²SCAN", "starting_structure": "a calculated one from the Alexandria database"}, "ground_state": {"method": "r²SCAN", "program": "dft", "energy_above_hull_meV_per_atom": 76, "magnetic_order": "none"}, "notes_on_the_results": {"notes": ["The free electrons' plasma energy is 4.17 eV (4.7 across c and 2.9 along c). The plasmon is given for light polarised across c, where the crystal conducts best. That polarisation's ε₁ first rises through zero at 2.35 eV, but with an ε₂ of 6.9 that is too damped to count as a plasmon. The lowest zero that is sharp, or has little loss, is the plasmon at 10.99 eV.", "Up to 8 eV, the mean ε₂ of the transitions between bands has local peaks of 28 at 1.3 eV and 12 at 3.7 eV. For light polarised across c, the ε₂ of the transitions between bands is already over 1 at 0.3 eV, the lowest energy that is looked at, so no onset is given. A clear window, in which it stays under 1 just above the plasmon, is looked for only where the plasmon lies under 5 eV.", "At 633 nm, by axis, ε is −5.7 + 12i across c and 5.5 + 14i along c. Depending on the polarisation, it reflects 57% across c and 44% along c, a contrast of 13 points.", "Between 0.5 and 5 eV, a small sphere of it in water absorbs with its most prominent peak at 2.24 eV, where its cross-section for each volume is 29 μm² per μm³ and ε is −2.2 + 6.7i for the polarisation that absorbs most. By 5 eV that cross-section has risen further, to 95. The sphere's plasmon needs ε₁ near −3.5 and a small ε₂.", "From 1.58 eV to 2.34 eV, ε₁ is negative for one polarisation and positive for another, and that is the widest of several such stretches. But to count as hyperbolic it has to be larger in size than ε₂ in both, and no such range is 0.05 eV wide. Within that stretch it comes nearest at 1.76 eV, where ε is −7.4 + 14i across c and 7.2 + 7.9i along c."]}, "run_times": {"this_property": ["r²SCAN single point with independent-particle optics (4 atoms, 675 k-points, 69 bands, k·p interpolation between the k-points): 41 s on 4 vCPUs (AMD EPYC)."]}}